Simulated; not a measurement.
{"formula": "Nb2V3Mo6", "space_group": "C2/m", "property": "relaxed structure and formation energy", "method": {"name": "r²SCAN", "program": "dft", "known_error": "On alloys and other crystals with few anions or none in our tests, it missed measured formation enthalpies by 0.05 eV per atom and volumes by 1.5% on average. Its competing phases and elements may have used any of our builds. Put on one zero, their energies agreed within 0.13 meV per atom in nine of ten, but about one magnetic run in fifty ended in another state."}, "notes": ["A learned potential took the relaxation's first steps, and DFT finished it. No distortion of lower symmetry was looked for, except any that an order of spins or orbitals brings, so the crystal may be unstable against one.", "The hull is built from a list of measured and predicted phases of these elements, in the same method. Most of those were relaxed by a learned potential and then loosely by DFT, which in a few left the potential's cell as it was.", "In our tests the cohesive energies of 22 transition metals missed by 0.4 eV per atom on average, and a compound carries its elements' errors in proportion.", "The states at the Fermi level are averaged over about 0.1 eV.", "A label such as V1 counts that element's sites, in the structure's order.", "The formation energy is relative to bcc Nb, bcc V and bcc Mo.", "Our list of phases has no other structure of this formula, so none was compared."], "structure": {"cell": {"a": 28.148, "b": 4.393, "c": 2.738, "beta": 93.75}, "sites": [["Nb", "4i", 0.4533, 0, 0.6349], ["V", "2a", 0, 0, 0], ["V", "4i", 0.1835, 0, 0.453], ["Mo", "4i", 0.0942, 0, 0.7275], ["Mo", "4i", 0.272, 0, 0.1807], ["Mo", "4i", 0.3603, 0, 0.9153]], "relaxed_in": "r²SCAN", "before_relaxation": {"source": "a calculated one from the Alexandria database", "space_group": "C2/m", "cell": {"a": 28.268, "b": 4.419, "c": 2.758, "beta": 93.68}, "sites": [["Nb", "4i", 0.4532, 0, 0.634], ["V", "2a", 0, 0, 0], ["V", "4i", 0.1835, 0, 0.4546], ["Mo", "4i", 0.0943, 0, 0.731], ["Mo", "4i", 0.2719, 0, 0.1807], ["Mo", "4i", 0.3601, 0, 0.9118]]}}, "values": {"formation_energy_eV_per_atom": -0.074, "energy_above_hull_meV_per_atom": 60, "cohesive_energy_eV_per_atom": 5.59, "band_gap_eV": 0.0, "states_at_fermi_level_per_eV_per_atom": 0.62, "unenhanced_sommerfeld_coefficient_mJ_per_K2_per_mol_of_atoms": 1.47, "density_g_per_cm3": 8.99, "volume_Å3_per_atom": 15.36, "magnetic_order": "none", "dimensions_of_bonding": 3, "is_polar": false, "nearest_neighbours_Å": {"Mo–Mo": 2.63, "V–Mo": 2.65, "Nb–V": 2.72}, "neighbours": {"Nb": "4 V (2 at 2.72 and 2 at 3.14 Å), 6 Mo (3 at 2.72 to 2.78 and 3 at 3.16 to 3.17 Å) and 4 Nb (2 at 2.74, 1 at 2.78 and 1 at 3.20 Å)", "V1": "8 Nb (4 at 2.72 and 4 at 3.14 Å), 2 V at 2.74 Å and 4 Mo (2 at 2.80 and 2 at 3.21 Å)", "V2": "12 Mo (6 at 2.65 to 2.69 and 6 at 3.09 to 3.11 Å) and 2 V at 2.74 Å", "Mo1": "4 V at 2.67 to 3.21 Å, 6 Mo (2 at 2.69, 2 at 2.74 and 2 at 3.14 Å) and 4 Nb (2 at 2.72 and 2 at 3.16 Å)", "Mo2": "8 Mo (5 at 2.63 to 2.74 and 3 at 3.09 to 3.11 Å) and 6 V (3 at 2.65 to 2.69 and 3 at 3.09 to 3.11 Å)", "Mo3": "8 Mo (5 at 2.63 to 2.74 and 3 at 3.09 to 3.14 Å), 4 V (2 at 2.68 and 2 at 3.10 Å) and 2 Nb at 2.78 and 3.17 Å"}, "lowest_mixture_of_other_formulas": [{"formula": "V4Mo5", "space_group": "C2/m", "share_of_atoms": 0.409, "formation_energy_eV_per_atom": -0.135, "structure_is_from": "OQMD"}, {"formula": "NbMo", "space_group": "Pm-3m", "share_of_atoms": 0.364, "formation_energy_eV_per_atom": -0.13, "structure_is_from": "OQMD"}, {"formula": "V2Mo3", "space_group": "R-3m", "share_of_atoms": 0.227, "formation_energy_eV_per_atom": -0.137, "structure_is_from": "Alexandria"}], "energy_above_that_mixture_meV_per_atom": 60}, "notes_on_the_results": {"notes": ["No lower state came from starting with parallel or opposed spins. The first, coarse run had moments, which died in the relaxation."]}, "run_times": {"relaxation_and_ground_state": ["The learned potential PET-OMat, first guess at the structure, which DFT may not use (11 atoms): 15 s on 4 vCPUs (AMD EPYC).", "r²SCAN single point, 4 runs (11 atoms): from 13 s (192 k-points, light settings) to 20 s (70 k-points, spin-polarised) on 4 vCPUs (AMD EPYC), summing to 64 s.", "r²SCAN single point, 8 runs: from 8 s (11 atoms, 192 k-points, spin-polarised, light settings) to 86 s (22 atoms, 110 k-points, spin-polarised, light settings) on 16 vCPUs (AMD EPYC), summing to 3.9 min.", "r²SCAN relaxation, 3 runs (11 atoms, 6 steps): from 25 s (540 k-points) to 40 s (216 k-points, spin-polarised) on 16 vCPUs (AMD EPYC), summing to 1.7 min.", "r²SCAN single point with band energies (11 atoms, 240 k-points, bands at 372 k-points): 23 s on 16 vCPUs (AMD EPYC).", "Together these used 1.7 vCPU-hours."]}}